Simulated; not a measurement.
{"formula": "Cu3S2Cl2", "space_group": "P2/m", "property": "plasma frequency and Fermi velocity", "method": {"name": "r²SCAN", "program": "The DFT code and BoltzTraP2 26.3.1", "known_error": "In our tests on 28 metals, its plasma frequencies missed the measured ones by 13% in the median and were mostly too high, most of all in the magnets Fe and FeSn, at 1.7 and 2.6 times the measured."}, "notes": ["BoltzTraP2 interpolated the bands from 256 irreducible k-points. The sums over the Fermi surface are at 300 K, without spin–orbit coupling. The plasma frequency is Drude's, unscreened. All electrons are taken to have one mean free path λ, which isn't calculated. Correlations that make electrons heavier are left out.", "These are the figures of the magnetic order that is given, and can change much with that order.", "The remaining notes are on the crystal's structure and ground state.", "r²SCAN binds monovalent Cu in halides too weakly against divalent Cu and the metal, by 0.3 to 0.5 eV for each Cu atom in our tests against measurement. So it makes the real CuCl, CuBr and CuI unstable, and halides with less Cu too stable."], "caution": "The crystal's structure or ground state is in some doubt; see the notes after the results.", "values": {"plasma_frequency_eV": 2.01, "rms_fermi_velocity_1e5_m_per_s": 2.91, "resistivity_times_mean_free_path_1e-16_ohm_m2": 38.0, "lowest_plasma_frequency_eV": 1.04, "highest_plasma_frequency_eV": 2.74, "resistivity_times_mean_free_path_along_best_axis_1e-16_ohm_m2": 24.4, "resistivity_times_mean_free_path_along_worst_axis_1e-16_ohm_m2": 126}, "structure": {"cell": {"a": 5.724, "b": 3.704, "c": 6.303, "beta": 108.08}, "sites": [["Cu", "1a", 0, 0, 0], ["Cu", "2n", 0.3603, 0.5, 0.6812], ["S", "2m", 0.3347, 0, 0.868], ["Cl", "2n", 0.2011, 0.5, 0.2993]], "relaxed_in": "r²SCAN", "starting_structure": "a calculated one from the Alexandria database"}, "ground_state": {"method": "r²SCAN", "program": "dft", "energy_above_hull_meV_per_atom": 29, "magnetic_order": "antiferromagnetic", "kind_of_order_is_decided_in_this_method": false}, "notes_on_the_results": {"notes": ["The plasma frequency is 2.74 eV along b, 1.87 at 5° from a and 1.04 at 5° from the normal to the ab plane, with a root mean square of 2.01. On their own k-mesh, these sums have 0.33 states per eV and atom at the Fermi level.", "The resistivity times λ is 24.4 × 10⁻¹⁶ Ω m² along b, 33.2 at 6° from a and 126 at 6° from the normal to the ab plane, with a harmonic mean of 38.0.", "The remaining notes are on the crystal's structure and ground state.", "The magnetic order is undecided, since the lowest states are too close to rank with confidence. Only some starts reach its moments, and DFT often gives such a metal moments that the real one lacks, so this one's may not be real."]}, "run_times": {"this_property": ["r²SCAN single point with band energies, 3 runs (14 atoms, 336 k-points, spin-polarised): from 67 s (bands at 102 k-points) to 2.0 min (bands at 320 k-points) on 16 vCPUs (Intel Xeon), summing to 4.3 min.", "BoltzTraP2, band interpolation and Boltzmann transport, 2 runs (14 atoms): 2 s (8 bands, 102 irreducible k-points) and 3 s (10 bands, 256 irreducible k-points) on 4 vCPUs (AMD EPYC).", "Together these used 69 vCPU-minutes."]}}